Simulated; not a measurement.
{"formula": "Ca2UHfN4", "space_group": "P2/m", "property": "orbital make-up of the electronic states", "method": {"name": "r²SCAN, with Löwdin's projections of the states", "program": "our DFT code", "known_error": "In our tests on 61 crystals, our DFT code and VASP agreed within 0.05 eV on a centre and 1 point on a share nine times in ten, but another choice of orbitals often changes a share by 10 to 60% of itself, and typically moves a centre by 0.1 eV, or by 0.3 for an early metal's d and 0.7 for a metal's p."}, "notes": ["Our DFT code projects the states on free atoms' orbitals, made orthogonal by Löwdin's method, and our own script averages over energy, so counts and shares are approximate.", "A shell's centre is the mean energy of the middle 80% of its filled states, over all its element's atoms, and its marks are the means around their 10% and 90% points. Its count includes its share of the bonds, so a formally empty shell has one too.", "What a shell has below the lowest energy that is counted, as in the 2s bands of N, O and F, is left out, so its count can be short.", "Energies are from the Fermi level, and states are counted down to −12 eV. A shell may have gaps between its marks, so its centre is a mean and needn't be a level. Weight in a distant band can pull a mark far out, and the centre too.", "In reality the 5f states of U are much changed by spin–orbit coupling and by correlation, which are left out, so their figures are only a rough guide.", "Densities of states are of both spins, and are converged to about 5%, except beside narrow peaks and in dips. Those at the Fermi level are averaged over about 0.1 eV, so beside a steep edge they take in its tail.", "The rest of the states lies in shells that aren't named, such as most elements' outer s, or in no orbital, as between the atoms. Most metals' empty p shells aren't projected on, so their neighbours' counts and shares take in part of that weight.", "The empty d shell of Ca is projected on for the shares, and not for the counts.", "The d shells of Ca and U are wide enough to take in part of the neighbours' states, so their weight in the filled states and at the Fermi level can be too high.", "These states are calculated without spin–orbit coupling, which would split Hf 5d.", "The remaining notes are on the crystal's structure and ground state.", "A partly filled 5f shell has several states in r²SCAN, and a calculation can end in one that is up to 0.1 eV per atom above the lowest, with another gap and another ranking of the magnetic orders. In our tests, r²SCAN's volumes for metals with moments on uranium ran from 4% too small to 7% too large. In our tests against measurement, r²SCAN bound U₂N₃ too strongly, by 0.12 to 0.15 eV per atom, though it had UN's formation energy right.", "DFT can miss strong correlation in the 5f bands of uranium, so the real states at the Fermi level may be quite different.", "r²SCAN can give a metal moments that are too large, or that the real one lacks, and can choose the wrong order."], "caution": "The crystal's structure or ground state is in some doubt; see the notes after the results.", "values": {"filled_shells": {"U 6d": {"electrons_per_atom": 1.9, "centre_eV": -4.39, "lower_mark_eV": -5.8, "upper_mark_eV": -2.0}, "U 5f": {"electrons_per_atom": 2.8, "centre_eV": -1.74, "lower_mark_eV": -4.1, "upper_mark_eV": -0.2}, "Hf 5d": {"electrons_per_atom": 2.0, "centre_eV": -4.18, "lower_mark_eV": -5.4, "upper_mark_eV": -1.9}, "N 2p": {"electrons_per_atom": 4.2, "centre_eV": -3.82, "lower_mark_eV": -5.3, "upper_mark_eV": -2.6}}, "states_at_the_fermi_level_per_eV_per_atom": 0.27, "mean_states_per_eV_per_atom_in_ranges_from_the_fermi_level": {"−1.5 to 0 eV": 0.17, "−0.3 to 0 eV": 0.38, "0 to 0.3 eV": 0.3, "0 to 1.5 eV": 0.69}, "shares_at_the_fermi_level_percent": {"U 5f": 40, "Ca 3d": 23, "Hf 5d": 16, "U 6d": 13, "N 2p": 6, "the rest": 2}, "states_at_the_fermi_level_per_eV_per_atom_of_its_element": {"Ca 3d": 0.24, "U 6d": 0.27, "U 5f": 0.85, "Hf 5d": 0.34, "N 2p": 0.031}}, "structure": {"cell": {"a": 5.861, "b": 3.397, "c": 5.936, "beta": 108.62}, "sites": [["Ca", "1a", 0, 0, 0], ["Ca", "1e", 0.5, 0.5, 0], ["U", "1f", 0, 0.5, 0.5], ["Hf", "1g", 0.5, 0, 0.5], ["N", "2m", 0.2504, 0, 0.7159], ["N", "2n", 0.2659, 0.5, 0.2889]], "relaxed_in": "r²SCAN", "starting_structure": "a calculated one from the Alexandria database"}, "ground_state": {"method": "r²SCAN", "program": "our DFT code", "energy_above_hull_meV_per_atom": 31, "magnetic_order": "ferromagnetic"}, "notes_on_the_results": {"notes": ["Within 1.5 eV of the Fermi level the density of states, per eV and atom and averaged over about 0.1 eV, is highest (1.31) at the upper end of that range. Unaveraged, it is under 0.002, as in a gap or a very light band, from about −1.78 to −1.18 eV.", "The remaining notes are on the crystal's structure and ground state.", "The ground state's moments on uranium are the spins alone, without the orbital moments that spin–orbit coupling brings. The real moments on uranium, and their order, may be quite different, and in many such metals they vanish.", "Spin–orbit coupling takes the ground state's density of states at the Fermi level from 0.27 to 0.33 per eV per atom."]}, "run_times": {"this_property": ["Our DFT code, r²SCAN single point with density of states, 2 runs (8 atoms, 539 k-points, 2,736-point k-mesh for the density of states, spin-polarised): 49 to 59 s each on 16 vCPUs (AMD EPYC).", "Of these, the runs added for the analysis of the shells (methods run: r²SCAN) used 13 vCPU-minutes.", "Of these, the runs added for the analysis of the Fermi level (methods run: r²SCAN) used 16 vCPU-minutes.", "A calculation may also rest on runs that weren't added for it."]}}